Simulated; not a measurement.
{"formula": "Mg3InGa7", "space_group": "Cmcm", "property": "Bader charges", "method": {"name": "r²SCAN, with Bader's analysis of the density", "program": "our DFT code", "known_error": "In our tests on over 100 crystals, our DFT code's and VASP's mean charges of an element differed by 0.01 e in the median, and by about 0.3 e at most, in perchlorates, where our DFT code's match a calculation with all the electrons."}, "notes": ["Sites are numbered by element in the order of the structure's list, and are given only where an element's atoms differ by 0.05 e or more.", "A Bader charge is not an oxidation state: in a salt it's usually smaller, and in an alloy it also counts how the atoms share the space.", "Our own script averages the atoms' charges, and gives any maximum of the density on a bond between two like atoms of a non-metal or metalloid to those atoms.", "Electrons between the atoms, as in an electride, count as an atom's unless the density has a maximum there."], "caution": "The crystal's structure or ground state is in some doubt; see the notes after the results.", "structure": {"cell": {"a": 4.105, "b": 19.721, "c": 10.88}, "sites": [["Mg", "4c", 0, 0.2077, 0.25], ["Mg", "8f", 0, 0.0685, 0.5983], ["In", "4c", 0, 0.0639, 0.25], ["Ga", "4c", 0, 0.3571, 0.25], ["Ga", "8f", 0, 0.2158, 0.6204], ["Ga", "8f", 0, 0.3336, 0.5137], ["Ga", "8f", 0, 0.457, 0.5854]], "relaxed_in": "r²SCAN", "starting_structure": "a calculated one from the Alexandria database"}, "values": {"mean_charges_e": {"Mg": 1.5, "In": -0.59, "Ga": -0.56}, "charges_of_unlike_sites_e": {"Mg1": 1.45, "Mg2": 1.52, "Ga1": -0.74, "Ga2": -0.6, "Ga3": -0.27, "Ga4": -0.7}, "mean_basin_volumes_Å3": {"Mg": 7.9, "In": 30.8, "Ga": 23.7}}, "ground_state": {"method": "r²SCAN", "program": "our DFT code", "energy_above_hull_meV_per_atom": 103, "magnetic_order": "none"}, "notes_on_the_results": {"notes": ["The remaining notes are on the crystal's structure and ground state.", "The crystal's relaxation moved far from the starting structure."]}, "run_times": {"this_property": ["Our DFT code, r²SCAN single point with Bader charges (22 atoms, 240 k-points): 54 s on 16 vCPUs (Intel Xeon)."]}}